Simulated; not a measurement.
{"formula": "CaLa4P5", "space_group": "Immm", "property": "optical response and colour of a metal", "method": {"name": "r²SCAN+rVV10", "program": "dft", "known_error": "In our tests on 21 metals, its reflectance near 633 nm missed the measured one by 4 percentage points in the median, but by 19 to 28 in copper, TiN and AuAl₂, and in an earlier test by 38 in VN."}, "notes": ["The spectrum is that of independent particles, without local fields or spin–orbit coupling. The free electrons' damping isn't calculated, but taken as 0.1 eV. The transitions between bands are smeared by 0.1 eV, and their lifetimes, which would smooth peaks and dips, are left out.", "A reflectance is a flat surface's at normal incidence, and the colour is that of its mirror reflection in daylight. They and ε are means over polarisations. The film is free-standing and has that mean ε, and the sunlight is AM1.5G. The sphere is far smaller than the wavelength, and a value for a range is a mean over photon energy. The dip is the lowest clear local minimum from 390 to 750 nm, and its place is only rough.", "r²SCAN+rVV10 misplaces the f levels of La, so the transitions from or to them are unreliable.", "The lowest plasmon is taken as the first energy at which ε₁ rises through zero with an ε₂ under 2, or under 5 if that zero is sharp. The strongest peak of energy loss can lie far higher. Over 8 eV ε₁ often grazes zero, so the plasmon can be many eV wide, and another zero could have counted. Its energy hasn't been tested against measurement."], "values": {"unscreened_plasma_energy_of_free_electrons_eV": 2.29, "least_unscreened_plasma_energy_over_polarisations_eV": 1.74, "polarisation_of_plasmon_and_onset": "along b", "lowest_plasmon_eV": 10.54, "interband_onset_eV": null, "reflectance_percent": {"450 nm": 26, "550 nm": 27, "633 nm": 26, "650 nm": 27}, "permittivity_at_633_nm": {"ε1": 4.9, "ε2": 5.8}, "dip_in_reflectance": {"wavelength_nm": 440, "reflectance_percent": 26}, "interband_ε2": {"0.5 eV": 16, "0.75 eV": 4.6, "1 eV": 5.5, "1.25 eV": 6.7, "1.5 eV": 7.1, "2 eV": 5.6, "3 eV": 5.4, "5 eV": 6.9}, "colour_CIELAB": {"L*": 59, "a*": -1, "b*": 1, "C*": 1}, "sunlight_absorbed_by_an_opaque_piece_percent": 68, "daylight_through_a_10_nm_film_percent": 55, "width_of_hyperbolic_range_eV": 0.0, "absorption_of_a_small_sphere_in_water_um2_per_um3": {"400 to 700 nm": 13, "700 to 1350 nm": 9.0}, "mean_interband_ε2_from_800_to_2500_nm": 6.7}, "structure": {"cell": {"a": 4.266, "b": 6.005, "c": 21.256}, "sites": [["Ca", "2a", 0, 0, 0], ["La", "4i", 0, 0, 0.1982], ["La", "4i", 0, 0, 0.4024], ["P", "2d", 0.5, 0, 0.5], ["P", "4j", 0.5, 0, 0.1014], ["P", "4j", 0.5, 0, 0.3008]], "relaxed_in": "r²SCAN+rVV10", "starting_structure": "a calculated one from the Alexandria database"}, "ground_state": {"method": "r²SCAN+rVV10", "program": "dft", "energy_above_hull_meV_per_atom": 84, "magnetic_order": "none"}, "notes_on_the_results": {"notes": ["The free electrons' plasma energy is 2.29 eV (2.3 along a, 2.7 along b and 1.7 along c). The plasmon is given for light polarised along b, where the crystal conducts best. That polarisation's ε₁ first rises through zero at 0.85 eV, but with an ε₂ of 5.8 that is too damped to count as a plasmon. The lowest zero that is sharp, or has little loss, is the plasmon at 10.54 eV.", "Up to 8 eV, the mean ε₂ of the transitions between bands has local peaks of 7.1 at 1.5 eV, 8.9 at 3.9 eV and 8.5 at 6.6 eV. For light polarised along b, the ε₂ of the transitions between bands is already over 1 at 0.3 eV, the lowest energy that is looked at, so no onset is given. A clear window, in which it stays under 1 just above the plasmon, is looked for only where the plasmon lies under 5 eV.", "At 633 nm, depending on the polarisation, it reflects 25% along a, 28% along b and 27% along c, a contrast of 3 points.", "Between 0.5 and 5 eV, a small sphere of it in water absorbs with its most prominent peak at 0.82 eV, where its cross-section for each volume is 15 μm² per μm³ and ε is −3.3 + 5.3i for the polarisation that absorbs most. By 5 eV that cross-section has risen further, to 48. The sphere's plasmon needs ε₁ near −3.5 and a small ε₂."]}, "run_times": {"this_property": ["r²SCAN+rVV10 single point with independent-particle optics (10 atoms, 200 k-points, 168 bands, k·p interpolation between the k-points): 90 s on 4 vCPUs (AMD EPYC)."]}}